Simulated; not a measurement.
{"formula": "BaSrCoF6", "space_group": "P-31c", "property": "lattice thermal conductivity", "of": {"temperature_K": 300}, "method": {"name": "harmonic phonons by finite displacements in r²SCAN+U", "program": "Our DFT code for the forces and phonopy 4.13 for the interpolation, with our own scripts for the force constants and sums", "known_error": "In our tests of r²SCAN, 11 of 136 crystals with a measured structure had an imaginary mode, and in 7 crystals whose lowest mode was at 20i to 73i cm⁻¹, VASP's lay within 9 cm⁻¹ of it."}, "notes": ["The remaining notes are on the crystal's structure and ground state.", "In our tests on five chlorides and bromides, the gap in r²SCAN with a U was up to 1.5 eV too narrow. We have tested no fluoride, whose gap may be several eV too narrow.", "r²SCAN+U can choose the wrong magnetic order, or give one to a crystal that really has none."], "caution": "Some of these results are doubtful; see the notes after them.", "structure": {"cell": {"a": 5.927, "c": 10.656}, "sites": [["Ba", "2b", 0, 0, 0], ["Sr", "2c", "1/3", "2/3", 0.25], ["Co", "2d", "2/3", "1/3", 0.25], ["F", "12i", 0.0438, 0.3782, 0.6429]], "relaxed_in": "r²SCAN+U (U = 2.3 eV on Co)", "starting_structure": "a calculated one from the Alexandria database"}, "values": {"conductivity_W_per_m_K": null}, "ground_state": {"method": "r²SCAN+U", "program": "our DFT code", "energy_above_hull_meV_per_atom": 108, "magnetic_order": "ferromagnetic", "kind_of_order_is_decided_in_this_method": false}, "notes_on_the_results": {"notes": ["No conductivity was calculated, since the Boltzmann equation needs every phonon to be real.", "There are imaginary modes at 2 of the 4 wavevectors that were calculated. The lowest calculated mode is 38i cm⁻¹ at Γ. It has 67% of its kinetic energy on F, 14% on Ba and 10% on Sr. F moves furthest. So the crystal would distort at 0 K, unless zero-point motion prevents it. Heat can make such a structure stable, which harmonic phonons can't show.", "The remaining notes are on the crystal's structure and ground state.", "The magnetic order is undecided, since the lowest states are too close to rank with confidence."]}, "run_times": {"this_property": ["Our DFT code, r²SCAN+U single point (18 atoms, 4×4×4 k-mesh, spin-polarised): 32 s on 4 vCPUs (AMD EPYC).", "Our DFT code, r²SCAN+U single point, 47 runs (spin-polarised): from 27 s (18 atoms, 4×4×4 k-mesh) to 84 s (36 atoms, 32 k-points) on 16 vCPUs (AMD EPYC), summing to 45 min.", "Our DFT code, PBEsol+U single point, 5 runs (18 atoms, spin-polarised): from 11 s (48 k-points) to 30 s (150 k-points) on 4 vCPUs (AMD EPYC), summing to 81 s.", "Our DFT code, PBEsol+U search for the lowest filling of the orbitals, 2 runs (18 atoms, 12 k-points, spin-polarised, light settings): 8 to 67 s each on 4 vCPUs (AMD EPYC).", "Our DFT code, PBEsol+U relaxation (18 atoms, 48 k-points, spin-polarised, 5 steps): 10 s on 16 vCPUs (AMD EPYC).", "Our DFT code, PBEsol+U single point with band energies, 2 runs (18 atoms, 150 k-points, spin-polarised): 16 s (bands at 21 k-points) and 17 s (bands at 38 k-points) on 16 vCPUs (AMD EPYC).", "Our DFT code, PBEsol+U DFPT permittivity and Born charges with their ground state (18 atoms, 48 k-points, further k-points of its own for the field's response, spin-polarised): 67 s on 16 vCPUs (AMD EPYC).", "phonopy, phonon spectrum and thermal properties from given force constants (18 atoms): 5 s on 4 vCPUs (AMD EPYC).", "phonopy, phonon density of states from given force constants (18 atoms): 3 s on 4 vCPUs (AMD EPYC).", "Together these used 13 vCPU-hours."]}}